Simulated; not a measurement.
{"fragment": "Rh(CH3CH(CH2)CH3)F5", "formula": "RhC4H9F5", "abbreviations": {"CH3CH(CH2)CH3": "isobutyl, C4H9"}, "face": "RhAl(110)", "about": "Part of a network of reactions for the thermal atomic layer deposition of RhAl on itself. The slab was cut from the crystal at rev-vdW-DF2's lattice (a = 2.990 Å), and is 6.4 Å thick, with its lowest 50% of atoms held and Al and Rh outermost. In rev-vdW-DF2 it had the lowest surface energy of 8 endings of 5 low-index faces that aren't polar, each in its smallest cell, at chemical potentials midway between those of the film's equilibria with its two neighbouring solids. In rev-vdW-DF2's tests of this slab with Cl, CO and an adatom, a finer k-mesh than the energies' moved an energy of adsorption by up to 0.04 eV (2.3%), a wider cell (where the site was the same) by 0.009 eV (0.5%), and more held layers by 0.06 eV (3.7%), where the percentages are of those energies' mean size.", "method": "Plane-wave PAW DFT. rev-vdW-DF2 made the structures and vibrations, from starts that learned potentials proposed, and r²SCAN+rVV10, optB88-vdW and RPBE are single points on those structures. optB88-vdW is close kin to rev-vdW-DF2, so their agreement shows little, and RPBE has no dispersion, so it binds large fragments too weakly. A star marks what is adsorbed. Each fragment is alone in its cell on a clean face, where a film that grows is crowded and rough. Energies are electronic, with no zero-point energy unless they say so. The slab is Al56Rh56, with its lowest 56 atoms held, in a cell of 1.77 nm² by 27.5 Å, with a dipole correction. Its k-mesh is 2×2 shifted for structures and 2×2 shifted for energies, which are extrapolated from a Gaussian smearing of 0.2 eV. Each energy had a search for lower electronic states. rev-vdW-DF2's also tested for a magnet, and the other methods have spin only where it found one. Free molecules and solids were relaxed in rev-vdW-DF2 too, in cells and meshes of their own, and each method has one cutoff for them and the slab. Atoms count as bonded within 1.22 times the sum of their covalent radii plus 0.1 Å, and hollows of different stacking aren't told apart. Wavenumbers are with the slab held still, so by the reduced mass the stretch of a bond to one of its atoms is too low, by up to about half where that atom is much the lighter.", "search": "The learned potential PET-MAD relaxed 112 starts, which were made by docking it at random sites. It then tried 96 changes to the lowest. Another learned potential relaxed 144 more starts. DFT relaxed 4 of the proposed structures.", "known_errors": ["Against 9 binding energies of H, O and small molecules on Ru, Rh and Ir, derived from measurements, the mean absolute error was 0.33 eV (29% of the mean size) in rev-vdW-DF2, 0.49 (43%) in r²SCAN+rVV10, 0.33 (29%) in optB88-vdW and 0.29 (25%) in RPBE. In rev-vdW-DF2, all of them were too strong. RPBE's error is mostly that of NH₃ and two alkanes, which it binds too weakly or not at all. In rev-vdW-DF2, 7 differences between them of over 0.2 eV (0.61 on average) were 25% off, and 100% had the right sign. So rev-vdW-DF2 missed our pass mark (0.2 eV and 25%, with differences under 50% off and 85% right in sign). Trends between faces are barely tested. No measured case had a halogen, a precursor or a large ligand, or was on Mo or a compound.", "In all 26 whole reactions that were checked against tabulated enthalpies (of metal halides, carbonyls and RuO₄), all four methods put the way from the gaseous precursor to the film too far uphill, by a mean 1.6 to 1.9 eV a molecule (47% to 57% of the mean size). Their spread doesn't show this error, and how it's shared among the steps is unknown.", "A random 75 early fragments were searched again, about three times as hard and from another seed. In rev-vdW-DF2 that found a state over 0.1 eV lower (3% of a mean formation energy) in 6 of them, by at most 0.8 eV. The larger ones among them had had about 50 to 65 starts on PET-MAD, where later ones have 112."], "first_starts_that_became_something_else_on_PET-MAD": {"Rh(CH3CH(CH2)CH3)F4* + F*": 52, "Rh(CH3CH(CH2)CH3)F3* + 2 F*": 6, "Rh(CH3CH(CH2)CH3)F2* + 3 F*": 5, "Rh(CH3CH(CH2)CH3)* + 5 F*": 1, "others": 2}, "outcome": "No minimum was found in which it stays whole. In rev-vdW-DF2 the lowest of its starts relaxed to Rh(CH3CH(CH2)CH3)F3* + 2 F*.", "run_times": ["a search for a fragment's poses with the learned potential PET-MAD (131 atoms): 1,207 s on 16 vCPUs (AMD EPYC).", "relaxations with a learned potential, and not DFT (131 atoms): 42 s on one shared H100.", "rev-vdW-DF2 relaxation of a slab, 5 runs (112 to 131 atoms): 67 to 3,374 s each on 16 vCPUs (AMD EPYC, Intel Xeon).", "rev-vdW-DF2 single point on a slab, with a search for lower electronic states, 2 runs (112 atoms): 45 to 396 s each on 16 vCPUs (AMD EPYC).", "r²SCAN+rVV10 single point on a slab, with a search for lower electronic states (112 atoms): 139 s on 16 vCPUs (AMD EPYC).", "optB88-vdW single point on a slab, with a search for lower electronic states (112 atoms): 38 s on 16 vCPUs (AMD EPYC).", "RPBE single point on a slab, with a search for lower electronic states (112 atoms): 48 s on 16 vCPUs (AMD EPYC)."]}